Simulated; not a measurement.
{"material": "YRh on c-BN(110)", "family": "contacts to nitride semiconductors", "design": {"semiconductor": "c-BN", "face": "(110)", "contact": "YRh"}, "name": "YRh on c-BN(110)", "semiconductor": "c-BN", "semiconductor_face": "(110)", "contact": "YRh", "contact_structure": "relaxed from COD 2310893", "contact_space_group": "Pm-3m", "spin": "none, so any magnetic order is left out", "terminating_element": null, "segregated_element": null, "method": "Periodic cells of alternating semiconductor and contact, each with two interfaces and its own orientation of the contact, which takes the strain. The learned potential PET-MAD chose each cell's endings and arrangement. Our DFT code then relaxed all but the semiconductor's middle in r²SCAN (PAW, 480 eV). A barrier joins r²SCAN's Fermi level to the bulk's HSE06 band edges through the electrostatic potential in that middle, with spin–orbit coupling in the valence edge. It and the interface energy are means of the cell's two interfaces. The interface energy is against the bulk semiconductor and the strained contact, whose strain energy is the learned potential's, at the chemical potentials given, which are in the middle of any range that is left free, and against the pure element for any added atoms. That with no reservoir has each cell at the potentials that favour it least, of those that the two crystals allow. A relaxation has settled once its forces are under 0.12 eV/Å and the next step promises under 0.03 eV, or once they are under 0.35 eV/Å and two steps have gained under 0.03 eV.", "check_against_measurements": {"summary": "This method failed its comparison with measurements on such contacts. Against published electron barriers of 13 contacts on GaN and AlN, it was 1.16 eV off (root mean square), though studies of n-type and p-type layers differ by more than that among themselves. Within one study, the difference between two contacts was 1.00 eV off, which is worse than the 0.42 eV of predicting none. AlGaN₂, BN, most compounds and interface energies are unchecked. That comparison came before the search was made to favour stoichiometric faces, and a rerun of most of its cases was still worse than predicting none. The calculated gaps of GaN and AlN are 3.15 and 5.61 eV, against a measured 3.43 (Liu et al., MRS Proceedings) and 6.02 (Physical Review B 82, 075208, 2010). So these values are this method's, and aren't known to be a real contact's.", "properties": {}}, "notes": ["every interface is clean and at 0 K; the search lets the outer 3 to 4 Å of each crystal mix, which for a reactive metal can take up most or all of the contact, as that may be only 11 Å thick", "the search is short and can miss the lowest arrangement, and the barriers have no image lowering or band bending", "the k-mesh is shifted to leave out the zone's centre, so states at a band's very edge aren't sampled; a negative barrier means that the Fermi level lies in the band, and its size is rough", "VASP supplied the band edges' small steps from the k-mesh to the true extrema, and the spin–orbit shift", "in choosing the cells, any more or less N than a stoichiometric face has was priced at whichever end of the semiconductor's range of chemical potentials favours it least"], "electron_barrier_eV": 2.7, "hole_barrier_eV": 3.08, "hse06_band_gap_eV": 5.78, "interface_energy_J_per_m2": 2.55, "interface_energy_with_no_reservoir_J_per_m2": 3.15, "values_are": "means over the cells", "cells_without_a_result": 0, "barrier_standard_error_eV": 0.16, "barrier_standard_error_is": "from these cells' scatter", "chemical_potentials_against_the_elements_eV": {"B": -1.32, "N": -1.32, "Y": -0.89, "Rh": -0.89}, "cells": [{"contact_face": "(100)", "contact_strains_percent": [0.4, -5.4], "area_angstrom2": 55.4, "formula": "B84N84Rh20Y25", "electron_barrier_eV": 2.78, "hole_barrier_eV": 3.0, "interface_energy_J_per_m2": 2.61, "k_mesh": [4, 4, 1], "largest_force_eV_per_angstrom": 0.239, "relaxation_settled": true, "thickest_mixed_layer_angstrom": 0.0, "contact_atoms": 45, "contact_atoms_over_3.6_angstrom_from_the_semiconductors": 33, "structure_from_the_learned_potential": {"lattice_angstrom": [[0.0, 7.227, 0.0], [-7.665, 0.0, 0.0], [-1.274, 1.82, 34.724]], "species": ["Rh", "Rh", "Rh", "Rh", "Rh", "Y", "Y", "Y", "Y", "Y", "B", "N", "N", "N", "N", "B", "N", "N", "B", "B", "B", "B", "B", "N", "B", "N", "N", "N", "B", "B", "N", "B", "B", "N", "B", "N", "N", "N", "B", "N", "N", "B", "B", "N", "B", "B", "N", "B", "B", "B", "B", "B", "N", "N", "N", "N", "N", "B", "N", "N", "N", "N", "N", "N", "B", "B", "B", "B", "B", "B", "N", "N", "N", "N", "N", "N", "B", "B", "B", "B", "B", "B", "N", "N", "N", "N", "N", "N", "B", "B", "B", "B", "B", "B", "N", "N", "N", "N", "N", "N", "B", "B", "B", "B", "B", "B", "N", "N", "N", "N", "N", "N", "B", "B", "B", "B", "B", "B", "N", "N", "N", "N", "N", "N", "B", "B", "B", "B", "B", "B", "B", "N", "N", "N", "B", "B", "N", "B", "B", "N", "N", "B", "B", "B", "B", "N", "B", "N", "B", "N", "N", "N", "N", "B", "B", "N", "B", "N", "B", "N", "B", "N", "N", "B", "B", "N", "B", "B", "B", "B", "N", "N", "B", "N", "N", "N", "N", "B", "Y", "Y", "Y", "Y", "Y", "Rh", "Rh", "Rh", "Rh", "Rh", "Y", "Y", "Y", "Y", "Y", "Rh", "Rh", "Rh", "Rh", "Rh", "Y", "Y", "Y", "Y", "Y", "Rh", "Rh", "Rh", "Rh", "Rh", "Y", "Y", "Y", "Y", "Y"], "cartesian_positions_angstrom": [[-5.728, 4.69, -12.129], [-1.034, 3.294, -12.151], [-2.557, 6.222, -12.111], [-7.231, 0.31, -12.068], [-4.189, 1.785, -11.963], [-3.454, 4.147, -10.611], [-1.886, 1.213, -10.496], [-0.317, 5.322, -10.445], [-6.378, 2.392, -10.379], [-5.08, 6.67, -9.335], [-3.929, 2.16, -9.326], [-6.399, 4.38, -8.438], [-6.494, 0.972, -8.395], [-3.718, 0.996, -8.365], [-1.286, 4.455, -8.335], [-4.996, 3.562, -8.313], [-3.839, 4.561, -8.277], [-1.274, 0.832, -8.278], [-2.611, 3.647, -8.223], [-0.007, 3.761, -8.079], [-7.645, 0.203, -8.073], [-2.552, 0.184, -8.052], [-6.365, 1.783, -7.068], [-7.654, 6.286, -7.078], [-1.293, 5.424, -7.036], [-0.006, 2.7, -7.03], [-2.574, 6.316, -7.037], [-5.095, 2.682, -7.016], [-3.867, 5.414, -7.01], [-6.357, 5.417, -6.994], [-5.121, 6.241, -6.995], [-1.285, 1.838, -6.988], [-3.836, 1.8, -6.988], [-2.566, 2.703, -6.996], [-5.118, 7.19, -5.774], [-6.389, 0.889, -5.77], [-1.277, 4.53, -5.75], [-6.395, 4.491, -5.751], [-5.103, 3.6, -5.732], [-3.836, 0.88, -5.753], [-1.28, 0.906, -5.742], [-7.662, 0.004, -5.723], [-0.004, 3.619, -5.714], [-3.829, 4.501, -5.736], [-2.557, 3.622, -5.714], [-2.56, 0.0, -5.703], [-7.664, 6.32, -4.477], [-6.381, 1.8, -4.469], [-6.378, 5.419, -4.457], [-3.839, 5.414, -4.463], [-1.281, 5.423, -4.455], [-3.835, 1.806, -4.464], [-5.112, 6.323, -4.465], [-5.113, 2.705, -4.472], [-0.001, 2.707, -4.474], [-2.549, 2.706, -4.464], [-2.556, 6.321, -4.465], [-1.276, 1.809, -4.449], [-1.278, 4.517, -3.194], [-1.278, 0.903, -3.194], [-6.387, 4.517, -3.194], [-6.387, 0.903, -3.194], [-3.832, 4.517, -3.194], [-3.832, 0.903, -3.194], [0.0, 0.0, -3.194], [0.0, 3.613, -3.194], [-5.11, 0.0, -3.194], [-5.11, 3.613, -3.194], [-2.555, 0.0, -3.194], [-2.555, 3.613, -3.194], [0.0, 6.323, -1.916], [0.0, 2.71, -1.916], [-5.11, 6.323, -1.916], [-5.11, 2.71, -1.916], [-2.555, 6.323, -1.916], [-2.555, 2.71, -1.916], [-6.387, 1.807, -1.916], [-6.387, 5.42, -1.916], [-3.832, 1.807, -1.916], [-3.832, 5.42, -1.916], [-1.278, 1.807, -1.916], [-1.278, 5.42, -1.916], [-6.387, 0.903, -0.639], [-6.387, 4.517, -0.639], [-3.832, 0.903, -0.639], [-3.832, 4.517, -0.639], [-1.278, 0.903, -0.639], [-1.278, 4.517, -0.639], [-5.11, 3.613, -0.639], [-5.11, 7.227, -0.639], [-2.555, 3.613, -0.639], [-2.555, 7.227, -0.639], [0.0, 3.613, -0.639], [0.0, 7.227, -0.639], [-5.11, 2.71, 0.639], [-5.11, 6.323, 0.639], [-2.555, 2.71, 0.639], [-2.555, 6.323, 0.639], [-7.665, 2.71, 0.639], [-7.665, 6.323, 0.639], [-3.832, 5.42, 0.639], [-3.832, 1.807, 0.639], [-1.278, 5.42, 0.639], [-1.278, 1.807, 0.639], [-6.387, 5.42, 0.639], [-6.387, 1.807, 0.639], [-3.832, 4.517, 1.916], [-3.832, 0.903, 1.916], [-1.278, 4.517, 1.916], [-1.278, 0.903, 1.916], [-6.387, 4.517, 1.916], [-6.387, 0.903, 1.916], [-2.555, 0.0, 1.916], [-2.555, 3.613, 1.916], [0.0, 0.0, 1.916], [0.0, 3.613, 1.916], [-5.11, 0.0, 1.916], [-5.11, 3.613, 1.916], [-2.555, 6.323, 3.194], [-2.555, 2.71, 3.194], [0.0, 6.323, 3.194], [0.0, 2.71, 3.194], [-5.11, 6.323, 3.194], [-5.11, 2.71, 3.194], [-1.278, 1.807, 3.194], [-1.278, 5.42, 3.194], [-6.387, 1.807, 3.194], [-6.387, 5.42, 3.194], [-3.832, 1.807, 3.194], [-3.832, 5.42, 3.194], [-2.555, 3.613, 4.443], [-6.401, 0.906, 4.474], [-1.287, 4.515, 4.468], [-3.837, 0.898, 4.468], [-2.56, 0.002, 4.457], [-5.126, -0.001, 4.463], [-3.83, 4.506, 4.458], [-5.118, 3.611, 4.46], [-7.662, -0.004, 4.464], [-6.392, 4.514, 4.468], [-1.28, 0.895, 4.47], [0.0, 3.612, 4.47], [-1.286, 5.426, 5.709], [-3.842, 1.811, 5.707], [-1.277, 1.812, 5.708], [-5.109, 6.305, 5.732], [-3.84, 5.42, 5.71], [-2.558, 2.714, 5.736], [-6.386, 5.405, 5.733], [-2.565, 6.33, 5.747], [-5.119, 2.691, 5.747], [-0.008, 2.703, 5.772], [-0.011, 6.294, 5.754], [-6.401, 1.78, 5.778], [-2.56, 3.647, 6.984], [-6.406, 0.821, 6.989], [-5.113, 3.606, 6.984], [-3.844, 4.506, 6.989], [-7.641, -0.004, 6.995], [-6.373, 4.489, 7.014], [-5.146, -0.0, 7.006], [-1.284, 4.515, 7.031], [-3.855, 0.9, 7.04], [-2.585, 0.002, 7.03], [-7.646, 3.595, 7.072], [-1.278, 0.864, 7.063], [-3.83, 1.992, 8.053], [-1.253, 2.012, 8.062], [-1.29, 5.574, 8.081], [-3.893, 5.451, 8.219], [-2.55, 2.638, 8.273], [-5.121, 6.373, 8.274], [-6.272, 5.369, 8.311], [-2.568, 6.272, 8.335], [-4.992, 2.808, 8.366], [-0.108, 2.784, 8.398], [-0.011, 6.185, 8.435], [-5.198, 3.977, 9.318], [-6.353, 1.254, 9.336], [-7.646, 4.195, 10.384], [-1.593, 7.125, 10.447], [-3.162, 3.02, 10.492], [-4.732, 5.961, 10.612], [-5.455, 3.602, 11.974], [-0.843, 2.12, 12.071], [-3.83, 0.808, 12.111], [-2.312, 5.103, 12.154], [-7.005, 6.499, 12.13], [-6.179, 1.448, 13.711], [-4.659, 5.791, 13.927], [-3.127, 2.899, 13.9], [-1.573, 0.017, 13.906], [-0.038, 4.312, 13.864], [-5.429, 3.597, 15.575], [-3.904, 0.736, 15.612], [-2.347, 5.062, 15.626], [-0.799, 2.172, 15.616], [-6.941, 6.515, 15.607], [-6.178, 1.456, 17.361], [-4.658, 5.777, 17.364], [-3.122, 2.896, 17.363], [-1.582, 0.013, 17.364], [-0.042, 4.344, 17.364], [-5.429, 3.599, 19.15], [-3.903, 0.738, 19.113], [-2.347, 5.064, 19.1], [-0.799, 2.175, 19.108], [-6.941, 6.516, 19.118], [-6.179, 1.453, 21.008], [-4.659, 5.795, 20.801], [-3.126, 2.904, 20.826], [-1.572, 0.023, 20.821], [-0.038, 4.317, 20.863]]}, "structure_relaxed_in_r2scan": {"lattice_angstrom": [[0.0, 7.227, 0.0], [-7.665, 0.0, 0.0], [-1.289, 1.805, 34.778]], "species": ["Rh", "Rh", "Rh", "Rh", "Rh", "Y", "Y", "Y", "Y", "Y", "B", "N", "N", "N", "N", "B", "N", "N", "B", "B", "B", "B", "B", "N", "B", "N", "N", "N", "B", "B", "N", "B", "B", "N", "B", "N", "N", "N", "B", "N", "N", "B", "B", "N", "B", "B", "N", "B", "B", "B", "B", "B", "N", "N", "N", "N", "N", "B", "N", "N", "N", "N", "N", "N", "B", "B", "B", "B", "B", "B", "N", "N", "N", "N", "N", "N", "B", "B", "B", "B", "B", "B", "N", "N", "N", "N", "N", "N", "B", "B", "B", "B", "B", "B", "N", "N", "N", "N", "N", "N", "B", "B", "B", "B", "B", "B", "N", "N", "N", "N", "N", "N", "B", "B", "B", "B", "B", "B", "N", "N", "N", "N", "N", "N", "B", "B", "B", "B", "B", "B", "B", "N", "N", "N", "B", "B", "N", "B", "B", "N", "N", "B", "B", "B", "B", "N", "B", "N", "B", "N", "N", "N", "N", "B", "B", "N", "B", "N", "B", "N", "B", "N", "N", "B", "B", "N", "B", "B", "B", "B", "N", "N", "B", "N", "N", "N", "N", "B", "Y", "Y", "Y", "Y", "Y", "Rh", "Rh", "Rh", "Rh", "Rh", "Y", "Y", "Y", "Y", "Y", "Rh", "Rh", "Rh", "Rh", "Rh", "Y", "Y", "Y", "Y", "Y", "Rh", "Rh", "Rh", "Rh", "Rh", "Y", "Y", "Y", "Y", "Y"], "cartesian_positions_angstrom": [[-5.712, 4.705, -12.147], [-0.988, 3.304, -12.176], [-2.483, 6.237, -12.193], [-7.201, 0.314, -12.099], [-4.145, 1.818, -11.971], [-3.425, 4.207, -10.632], [-1.853, 1.209, -10.529], [-0.29, 5.319, -10.455], [-6.32, 2.399, -10.405], [-5.076, 6.688, -9.334], [-3.858, 2.209, -9.297], [-6.404, 4.397, -8.437], [-6.484, 1.018, -8.391], [-3.708, 1.032, -8.373], [-1.275, 4.463, -8.342], [-5.01, 3.593, -8.305], [-3.84, 4.568, -8.274], [-1.266, 0.859, -8.298], [-2.608, 3.635, -8.257], [-0.008, 3.767, -8.07], [-7.636, 0.23, -8.118], [-2.541, 0.187, -8.095], [-6.35, 1.796, -7.08], [-7.651, 6.313, -7.077], [-1.293, 5.436, -7.071], [0.0, 2.711, -7.018], [-2.569, 6.339, -7.044], [-5.088, 2.698, -7.019], [-3.86, 5.427, -7.024], [-6.357, 5.431, -7.012], [-5.117, 6.254, -6.998], [-1.285, 1.849, -7.014], [-3.825, 1.813, -7.0], [-2.553, 2.728, -7.0], [-5.114, 7.2, -5.792], [-6.382, 0.896, -5.762], [-1.276, 4.534, -5.752], [-6.386, 4.5, -5.752], [-5.097, 3.598, -5.746], [-3.829, 0.888, -5.76], [-1.272, 0.914, -5.744], [-7.657, 0.012, -5.737], [0.001, 3.627, -5.72], [-3.825, 4.507, -5.731], [-2.554, 3.624, -5.727], [-2.552, 0.008, -5.73], [-7.659, 6.32, -4.476], [-6.378, 1.801, -4.478], [-6.375, 5.418, -4.471], [-3.836, 5.416, -4.472], [-1.28, 5.427, -4.474], [-3.834, 1.797, -4.474], [-5.109, 6.323, -4.468], [-5.106, 2.703, -4.465], [0.004, 2.709, -4.469], [-2.552, 2.704, -4.46], [-2.555, 6.328, -4.47], [-1.274, 1.812, -4.461], [-1.278, 4.517, -3.194], [-1.278, 0.903, -3.194], [-6.387, 4.517, -3.194], [-6.387, 0.903, -3.194], [-3.832, 4.517, -3.194], [-3.832, 0.903, -3.194], [0.0, 0.0, -3.194], [0.0, 3.613, -3.194], [-5.11, 0.0, -3.194], [-5.11, 3.613, -3.194], [-2.555, 0.0, -3.194], [-2.555, 3.613, -3.194], [0.0, 6.323, -1.916], [0.0, 2.71, -1.916], [-5.11, 6.323, -1.916], [-5.11, 2.71, -1.916], [-2.555, 6.323, -1.916], [-2.555, 2.71, -1.916], [-6.387, 1.807, -1.916], [-6.387, 5.42, -1.916], [-3.832, 1.807, -1.916], [-3.832, 5.42, -1.916], [-1.278, 1.807, -1.916], [-1.278, 5.42, -1.916], [-6.387, 0.903, -0.639], [-6.387, 4.517, -0.639], [-3.832, 0.903, -0.639], [-3.832, 4.517, -0.639], [-1.278, 0.903, -0.639], [-1.278, 4.517, -0.639], [-5.11, 3.613, -0.639], [-5.11, 7.227, -0.639], [-2.555, 3.613, -0.639], [-2.555, 7.227, -0.639], [0.0, 3.613, -0.639], [0.0, 7.227, -0.639], [-5.11, 2.71, 0.639], [-5.11, 6.323, 0.639], [-2.555, 2.71, 0.639], [-2.555, 6.323, 0.639], [-7.665, 2.71, 0.639], [-7.665, 6.323, 0.639], [-3.832, 5.42, 0.639], [-3.832, 1.807, 0.639], [-1.278, 5.42, 0.639], [-1.278, 1.807, 0.639], [-6.387, 5.42, 0.639], [-6.387, 1.807, 0.639], [-3.832, 4.517, 1.916], [-3.832, 0.903, 1.916], [-1.278, 4.517, 1.916], [-1.278, 0.903, 1.916], [-6.387, 4.517, 1.916], [-6.387, 0.903, 1.916], [-2.555, 0.0, 1.916], [-2.555, 3.613, 1.916], [0.0, 0.0, 1.916], [0.0, 3.613, 1.916], [-5.11, 0.0, 1.916], [-5.11, 3.613, 1.916], [-2.555, 6.323, 3.194], [-2.555, 2.71, 3.194], [0.0, 6.323, 3.194], [0.0, 2.71, 3.194], [-5.11, 6.323, 3.194], [-5.11, 2.71, 3.194], [-1.278, 1.807, 3.194], [-1.278, 5.42, 3.194], [-6.387, 1.807, 3.194], [-6.387, 5.42, 3.194], [-3.832, 1.807, 3.194], [-3.832, 5.42, 3.194], [-2.555, 3.618, 4.461], [-6.39, 0.898, 4.464], [-1.274, 4.511, 4.466], [-3.836, 0.907, 4.47], [-2.557, 0.012, 4.47], [-5.115, -0.005, 4.472], [-3.833, 4.514, 4.465], [-5.118, 3.608, 4.471], [-7.658, -0.003, 4.472], [-6.388, 4.518, 4.47], [-1.271, 0.905, 4.479], [0.012, 3.605, 4.481], [-1.285, 5.432, 5.716], [-3.835, 1.814, 5.729], [-1.269, 1.825, 5.739], [-5.102, 6.317, 5.732], [-3.83, 5.437, 5.729], [-2.555, 2.72, 5.745], [-6.381, 5.417, 5.747], [-2.554, 6.35, 5.75], [-5.11, 2.699, 5.758], [0.008, 2.703, 5.768], [-0.012, 6.31, 5.755], [-6.391, 1.778, 5.788], [-2.564, 3.656, 7.014], [-6.4, 0.838, 6.999], [-5.104, 3.622, 7.001], [-3.831, 4.536, 6.998], [-7.64, 0.016, 7.013], [-6.367, 4.508, 7.014], [-5.143, 0.011, 7.025], [-1.279, 4.519, 7.016], [-3.848, 0.917, 7.043], [-2.572, 0.015, 7.074], [-7.628, 3.604, 7.083], [-1.27, 0.897, 7.077], [-3.821, 1.99, 8.095], [-1.249, 2.039, 8.119], [-1.284, 5.575, 8.069], [-3.889, 5.443, 8.256], [-2.547, 2.664, 8.297], [-5.121, 6.375, 8.274], [-6.288, 5.398, 8.304], [-2.554, 6.267, 8.343], [-4.986, 2.838, 8.373], [-0.096, 2.825, 8.392], [-0.014, 6.204, 8.436], [-5.136, 4.015, 9.297], [-6.355, 1.268, 9.334], [-7.599, 4.205, 10.405], [-1.571, 7.125, 10.454], [-3.133, 3.016, 10.528], [-4.706, 6.012, 10.632], [-5.425, 3.624, 11.974], [-0.82, 2.121, 12.099], [-3.768, 0.817, 12.19], [-2.271, 5.11, 12.176], [-6.995, 6.51, 12.147], [-6.151, 1.463, 13.681], [-4.632, 5.802, 13.954], [-3.091, 2.92, 13.928], [-1.537, 0.027, 13.935], [-0.014, 4.327, 13.894], [-5.407, 3.61, 15.612], [-3.875, 0.757, 15.634], [-2.323, 5.08, 15.658], [-0.767, 2.185, 15.643], [-6.911, 6.532, 15.628], [-6.156, 1.464, 17.388], [-4.63, 5.798, 17.389], [-3.1, 2.909, 17.389], [-1.554, 0.027, 17.389], [-0.016, 4.356, 17.389], [-5.409, 3.61, 19.165], [-3.877, 0.757, 19.143], [-2.324, 5.08, 19.12], [-0.768, 2.185, 19.134], [-6.913, 6.532, 19.15], [-6.154, 1.463, 21.095], [-4.635, 5.8, 20.825], [-3.094, 2.919, 20.849], [-1.54, 0.026, 20.843], [-0.018, 4.326, 20.885]]}}, {"contact_face": "(100)", "contact_strains_percent": [5.8, -0.3], "area_angstrom2": 36.9, "formula": "B59N61Rh12Y15", "electron_barrier_eV": 2.4, "hole_barrier_eV": 3.39, "interface_energy_J_per_m2": 2.33, "rough_electron_barriers_at_the_semiconductors_upper_and_lower_faces_from_the_field_in_its_middle_eV": [2.72, 2.07], "k_mesh": [6, 4, 1], "largest_force_eV_per_angstrom": 0.146, "relaxation_settled": true, "thickest_mixed_layer_angstrom": 0.0, "contact_atoms": 27, "contact_atoms_over_3.6_angstrom_from_the_semiconductors": 20, "structure_from_the_learned_potential": {"lattice_angstrom": [[-5.11, 0.0, 0.0], [-2.555, -7.227, 0.0], [0.103, -3.59, 35.453]], "species": ["Rh", "Rh", "Rh", "Y", "Y", "Y", "N", "B", "N", "N", "N", "N", "B", "B", "B", "N", "N", "B", "B", "N", "B", "B", "N", "B", "N", "N", "N", "N", "B", "B", "B", "N", "B", "B", "N", "N", "B", "N", "B", "N", "N", "B", "N", "N", "B", "B", "B", "N", "N", "N", "N", "B", "B", "B", "B", "N", "N", "N", "N", "B", "B", "B", "B", "N", "N", "N", "N", "B", "B", "B", "B", "N", "N", "N", "N", "B", "B", "B", "B", "N", "N", "N", "N", "B", "B", "B", "B", "N", "N", "N", "N", "B", "B", "B", "B", "B", "B", "N", "N", "B", "N", "N", "B", "B", "B", "N", "N", "B", "N", "N", "B", "B", "B", "N", "N", "N", "N", "B", "B", "B", "B", "B", "N", "N", "N", "N", "Y", "Y", "Y", "Rh", "Rh", "Rh", "Y", "Y", "Y", "Rh", "Rh", "Rh", "Y", "Y", "Y", "Rh", "Rh", "Rh", "Y", "Y", "Y"], "cartesian_positions_angstrom": [[-3.898, -2.196, -13.567], [-6.432, -4.658, -13.44], [-3.878, -7.125, -13.416], [-1.346, -2.284, -11.829], [-3.873, -4.53, -11.813], [-6.434, -7.215, -11.712], [-3.816, -2.362, -11.191], [-3.837, -1.787, -9.735], [-2.569, -4.683, -9.606], [-5.099, -4.682, -9.608], [-5.122, -0.899, -9.588], [-2.546, -0.913, -9.586], [-6.388, -5.315, -9.33], [-1.276, -1.576, -9.307], [-3.834, -5.324, -9.25], [-3.836, -2.757, -8.386], [-1.28, -2.751, -8.36], [-2.569, -3.613, -8.308], [-5.102, -3.615, -8.316], [-6.387, -6.372, -8.292], [-5.104, -0.026, -8.278], [-5.114, -7.256, -8.284], [-3.833, -6.382, -8.255], [-3.835, -1.835, -7.033], [-2.556, -4.525, -7.029], [-5.112, -0.934, -7.025], [-5.111, -4.523, -7.034], [-2.557, -0.934, -7.024], [-6.388, -5.415, -6.979], [-1.278, -1.818, -6.982], [-3.833, -5.418, -6.963], [-3.838, -2.725, -5.762], [-2.557, -3.613, -5.732], [-2.554, -7.235, -5.732], [-6.387, -6.334, -5.752], [-3.836, -6.33, -5.738], [-5.112, -3.617, -5.734], [-1.278, -2.718, -5.751], [-5.112, -7.237, -5.73], [-2.552, -4.517, -4.473], [-2.558, -0.903, -4.471], [-3.835, -1.809, -4.464], [-5.113, -4.517, -4.473], [-5.11, -0.9, -4.472], [-3.831, -5.418, -4.446], [-1.276, -1.805, -4.456], [-6.387, -5.426, -4.456], [-6.387, -6.323, -3.194], [-3.832, -6.323, -3.194], [-3.832, -2.71, -3.194], [-1.278, -2.71, -3.194], [-5.11, -3.613, -3.194], [-2.555, -3.613, -3.194], [-2.555, 0.0, -3.194], [0.0, 0.0, -3.194], [-5.11, -4.517, -1.916], [-2.555, -4.517, -1.916], [-2.555, -0.903, -1.916], [-5.11, -0.903, -1.916], [-3.832, -1.807, -1.916], [-1.278, -1.807, -1.916], [-3.832, -5.42, -1.916], [-6.387, -5.42, -1.916], [-3.832, -2.71, -0.639], [-1.278, -2.71, -0.639], [-3.832, -6.323, -0.639], [-6.387, -6.323, -0.639], [-2.555, 0.0, -0.639], [0.0, 0.0, -0.639], [-2.555, -3.613, -0.639], [-5.11, -3.613, -0.639], [-2.555, -0.903, 0.639], [-5.11, -0.903, 0.639], [-2.555, -4.517, 0.639], [-5.11, -4.517, 0.639], [-3.832, -5.42, 0.639], [-6.387, -5.42, 0.639], [-1.278, -1.807, 0.639], [-3.832, -1.807, 0.639], [-3.832, -6.323, 1.916], [-6.387, -6.323, 1.916], [-1.278, -2.71, 1.916], [-3.832, -2.71, 1.916], [-2.555, -3.613, 1.916], [-5.11, -3.613, 1.916], [0.0, 0.0, 1.916], [-2.555, 0.0, 1.916], [-2.555, -4.517, 3.194], [-5.11, -4.517, 3.194], [-5.11, -0.903, 3.194], [-2.555, -0.903, 3.194], [-1.278, -1.807, 3.194], [-3.832, -1.807, 3.194], [-6.387, -5.42, 3.194], [-3.832, -5.42, 3.194], [-2.553, -7.215, 4.446], [-5.105, -7.216, 4.446], [-1.28, -2.716, 4.463], [-3.83, -6.315, 4.465], [-2.552, -3.623, 4.466], [-6.384, -6.321, 4.471], [-3.834, -2.712, 4.472], [-5.114, -3.62, 4.464], [-1.276, -1.823, 5.694], [-3.832, -1.803, 5.705], [-5.126, -0.918, 5.734], [-2.537, -0.917, 5.738], [-3.832, -5.408, 5.71], [-2.555, -4.526, 5.771], [-5.115, -4.528, 5.767], [-6.39, -5.443, 5.776], [-2.546, -7.188, 6.959], [-5.128, -7.184, 6.96], [-6.393, -6.409, 7.004], [-3.834, -2.706, 7.024], [-1.274, -2.749, 7.046], [-3.836, -6.328, 7.048], [-2.547, -3.645, 7.08], [-5.116, -3.649, 7.079], [-1.277, -1.651, 8.004], [-3.832, -1.639, 8.049], [-3.83, -5.18, 8.089], [-5.12, -0.99, 8.36], [-2.545, -0.992, 8.359], [-5.028, -4.457, 8.39], [-2.634, -4.454, 8.389], [-6.391, -5.874, 9.424], [-3.83, -3.547, 10.278], [-1.276, -0.907, 10.54], [-3.769, -5.792, 11.918], [-1.257, -3.335, 11.95], [-3.816, -1.101, 12.03], [-1.229, -1.022, 13.728], [-6.332, -5.839, 13.378], [-3.784, -3.44, 13.629], [-3.787, -1.013, 15.307], [-3.783, -5.834, 15.295], [-1.231, -3.443, 15.297], [-1.229, -1.015, 17.0], [-6.339, -5.835, 16.887], [-3.784, -3.427, 16.974], [-3.784, -1.015, 18.627], [-3.786, -5.832, 18.671], [-1.229, -3.425, 18.63], [-1.227, -1.03, 20.307], [-6.337, -5.829, 20.266], [-3.781, -3.406, 20.328]]}, "structure_relaxed_in_r2scan": {"lattice_angstrom": [[-5.11, 0.0, 0.0], [-2.555, -7.227, 0.0], [0.107, -3.709, 35.423]], "species": ["Rh", "Rh", "Rh", "Y", "Y", "Y", "N", "B", "N", "N", "N", "N", "B", "B", "B", "N", "N", "B", "B", "N", "B", "B", "N", "B", "N", "N", "N", "N", "B", "B", "B", "N", "B", "B", "N", "N", "B", "N", "B", "N", "N", "B", "N", "N", "B", "B", "B", "N", "N", "N", "N", "B", "B", "B", "B", "N", "N", "N", "N", "B", "B", "B", "B", "N", "N", "N", "N", "B", "B", "B", "B", "N", "N", "N", "N", "B", "B", "B", "B", "N", "N", "N", "N", "B", "B", "B", "B", "N", "N", "N", "N", "B", "B", "B", "B", "B", "B", "N", "N", "B", "N", "N", "B", "B", "B", "N", "N", "B", "N", "N", "B", "B", "B", "N", "N", "N", "N", "B", "B", "B", "B", "B", "N", "N", "N", "N", "Y", "Y", "Y", "Rh", "Rh", "Rh", "Y", "Y", "Y", "Rh", "Rh", "Rh", "Y", "Y", "Y", "Rh", "Rh", "Rh", "Y", "Y", "Y"], "cartesian_positions_angstrom": [[-3.915, -2.1, -13.554], [-6.438, -4.53, -13.451], [-3.9, -7.01, -13.403], [-1.374, -2.152, -11.842], [-3.898, -4.434, -11.78], [-6.455, -7.103, -11.716], [-3.831, -2.272, -11.192], [-3.835, -1.748, -9.743], [-2.574, -4.615, -9.586], [-5.091, -4.613, -9.577], [-5.122, -0.88, -9.581], [-2.54, -0.888, -9.582], [-6.388, -5.304, -9.416], [-1.275, -1.538, -9.29], [-3.83, -5.285, -9.277], [-3.833, -2.72, -8.363], [-1.278, -2.713, -8.343], [-2.576, -3.596, -8.347], [-5.089, -3.595, -8.346], [-6.385, -6.341, -8.297], [-5.1, 0.003, -8.307], [-5.117, -7.228, -8.31], [-3.833, -6.346, -8.259], [-3.831, -1.814, -7.052], [-2.55, -4.511, -7.025], [-5.106, -0.911, -7.016], [-5.112, -4.508, -7.023], [-2.556, -0.91, -7.017], [-6.385, -5.413, -7.01], [-1.277, -1.797, -6.994], [-3.832, -5.411, -6.985], [-3.831, -2.712, -5.756], [-2.556, -3.612, -5.75], [-2.551, -7.229, -5.741], [-6.386, -6.324, -5.744], [-3.833, -6.327, -5.737], [-5.107, -3.611, -5.749], [-1.277, -2.71, -5.746], [-5.113, -7.23, -5.742], [-2.554, -4.515, -4.471], [-2.555, -0.906, -4.47], [-3.832, -1.807, -4.471], [-5.108, -4.516, -4.471], [-5.109, -0.907, -4.47], [-3.831, -5.42, -4.464], [-1.278, -1.805, -4.464], [-6.387, -5.419, -4.466], [-6.387, -6.323, -3.194], [-3.832, -6.323, -3.194], [-3.832, -2.71, -3.194], [-1.278, -2.71, -3.194], [-5.11, -3.613, -3.194], [-2.555, -3.613, -3.194], [-2.555, 0.0, -3.194], [0.0, 0.0, -3.194], [-5.11, -4.517, -1.916], [-2.555, -4.517, -1.916], [-2.555, -0.903, -1.916], [-5.11, -0.903, -1.916], [-3.832, -1.807, -1.916], [-1.278, -1.807, -1.916], [-3.832, -5.42, -1.916], [-6.387, -5.42, -1.916], [-3.832, -2.71, -0.639], [-1.278, -2.71, -0.639], [-3.832, -6.323, -0.639], [-6.387, -6.323, -0.639], [-2.555, 0.0, -0.639], [0.0, 0.0, -0.639], [-2.555, -3.613, -0.639], [-5.11, -3.613, -0.639], [-2.555, -0.903, 0.639], [-5.11, -0.903, 0.639], [-2.555, -4.517, 0.639], [-5.11, -4.517, 0.639], [-3.832, -5.42, 0.639], [-6.387, -5.42, 0.639], [-1.278, -1.807, 0.639], [-3.832, -1.807, 0.639], [-3.832, -6.323, 1.916], [-6.387, -6.323, 1.916], [-1.278, -2.71, 1.916], [-3.832, -2.71, 1.916], [-2.555, -3.613, 1.916], [-5.11, -3.613, 1.916], [0.0, 0.0, 1.916], [-2.555, 0.0, 1.916], [-2.555, -4.517, 3.194], [-5.11, -4.517, 3.194], [-5.11, -0.903, 3.194], [-2.555, -0.903, 3.194], [-1.278, -1.807, 3.194], [-3.832, -1.807, 3.194], [-6.387, -5.42, 3.194], [-3.832, -5.42, 3.194], [-2.552, -7.218, 4.464], [-5.111, -7.219, 4.465], [-1.278, -2.72, 4.465], [-3.832, -6.316, 4.47], [-2.552, -3.624, 4.485], [-6.385, -6.32, 4.464], [-3.831, -2.717, 4.469], [-5.112, -3.621, 4.484], [-1.278, -1.808, 5.708], [-3.834, -1.801, 5.721], [-5.123, -0.908, 5.728], [-2.544, -0.91, 5.728], [-3.832, -5.396, 5.742], [-2.555, -4.509, 5.774], [-5.111, -4.511, 5.77], [-6.389, -5.426, 5.796], [-2.54, -7.179, 6.985], [-5.124, -7.18, 6.986], [-6.386, -6.392, 6.994], [-3.833, -2.68, 7.027], [-1.276, -2.715, 7.043], [-3.832, -6.31, 7.044], [-2.547, -3.617, 7.107], [-5.118, -3.62, 7.105], [-1.276, -1.627, 8.018], [-3.831, -1.62, 8.078], [-3.832, -5.166, 8.106], [-5.118, -0.942, 8.342], [-2.544, -0.94, 8.339], [-5.03, -4.432, 8.38], [-2.634, -4.433, 8.379], [-6.389, -5.868, 9.389], [-3.833, -3.604, 10.292], [-1.275, -0.914, 10.55], [-3.801, -5.834, 11.957], [-1.267, -3.329, 11.991], [-3.822, -1.146, 12.024], [-1.248, -1.038, 13.758], [-6.357, -5.86, 13.342], [-3.801, -3.459, 13.644], [-3.81, -1.027, 15.311], [-3.803, -5.846, 15.303], [-1.238, -3.461, 15.304], [-1.249, -1.027, 17.012], [-6.356, -5.849, 16.862], [-3.798, -3.444, 16.976], [-3.8, -1.032, 18.619], [-3.803, -5.844, 18.654], [-1.24, -3.434, 18.622], [-1.235, -1.042, 20.316], [-6.355, -5.843, 20.248], [-3.801, -3.417, 20.33]]}}, {"contact_face": "(110)", "contact_strains_percent": [5.8, 5.8], "area_angstrom2": 36.9, "formula": "B64N64Rh12Y12", "electron_barrier_eV": 2.94, "hole_barrier_eV": 2.84, "interface_energy_J_per_m2": 2.72, "k_mesh": [4, 4, 1], "largest_force_eV_per_angstrom": 0.326, "relaxation_settled": true, "thickest_mixed_layer_angstrom": 0.0, "contact_atoms": 24, "contact_atoms_over_3.6_angstrom_from_the_semiconductors": 16, "structure_from_the_learned_potential": {"lattice_angstrom": [[5.11, 3.613, 0.0], [-5.11, 3.613, 0.0], [1.267, 1.812, 34.463]], "species": ["Y", "Y", "Rh", "Rh", "Y", "Y", "Rh", "Rh", "N", "N", "N", "N", "B", "B", "B", "B", "N", "N", "N", "N", "B", "B", "B", "B", "N", "N", "B", "N", "B", "N", "B", "B", "N", "B", "N", "B", "B", "N", "N", "B", "B", "N", "B", "B", "B", "N", "N", "N", "N", "N", "N", "N", "B", "B", "B", "B", "N", "N", "N", "N", "B", "B", "B", "B", "N", "N", "N", "N", "B", "B", "B", "B", "N", "N", "N", "N", "B", "B", "B", "B", "N", "N", "N", "N", "B", "B", "B", "B", "N", "N", "N", "N", "B", "B", "B", "B", "N", "N", "N", "B", "N", "B", "B", "B", "N", "N", "N", "B", "B", "B", "N", "B", "B", "B", "B", "B", "N", "N", "N", "N", "B", "B", "B", "B", "N", "N", "N", "N", "B", "B", "B", "B", "N", "N", "N", "N", "Rh", "Rh", "Y", "Y", "Rh", "Rh", "Y", "Y", "Y", "Y", "Rh", "Rh", "Y", "Y", "Rh", "Rh"], "cartesian_positions_angstrom": [[-2.524, 3.682, -13.84], [2.586, 3.682, -13.84], [0.028, 5.596, -13.79], [0.028, 1.983, -13.79], [0.032, 3.844, -11.565], [0.032, 0.23, -11.565], [2.546, 1.928, -11.526], [-2.56, 1.927, -11.527], [0.002, 2.663, -9.561], [0.003, 6.272, -9.56], [2.556, 2.675, -9.505], [-2.547, 2.673, -9.509], [-1.301, 5.528, -9.457], [1.303, 1.912, -9.461], [-1.296, 1.907, -9.457], [1.309, 5.526, -9.459], [-1.279, 4.491, -8.316], [1.272, 0.877, -8.32], [3.835, 4.487, -8.312], [1.276, 4.493, -8.315], [-2.558, 3.632, -8.306], [2.554, 3.631, -8.298], [0.0, 3.606, -8.286], [0.001, -0.013, -8.284], [2.552, 2.703, -7.017], [-0.002, 6.315, -7.016], [-1.279, 5.417, -6.999], [-0.004, 2.705, -7.018], [1.274, 1.803, -7.006], [-2.559, 2.709, -7.023], [-1.283, 1.805, -6.999], [1.278, 5.418, -6.999], [1.273, 0.902, -5.75], [-0.003, -0.002, -5.731], [-1.276, 4.511, -5.748], [0.002, 3.611, -5.73], [2.552, 3.612, -5.73], [-1.281, 0.9, -5.748], [1.275, 4.516, -5.747], [-2.557, 3.616, -5.735], [1.276, 1.807, -4.46], [-0.004, 2.71, -4.467], [1.279, 5.421, -4.46], [-1.278, 5.42, -4.462], [-1.281, 1.807, -4.46], [-0.001, 6.323, -4.468], [-2.557, 2.714, -4.47], [2.554, 2.709, -4.465], [1.278, 4.517, -3.194], [-1.278, 4.517, -3.194], [-1.278, 0.903, -3.194], [1.278, 0.903, -3.194], [-2.555, 3.613, -3.194], [0.0, 0.0, -3.194], [0.0, 3.613, -3.194], [2.555, 3.613, -3.194], [-2.555, 2.71, -1.916], [0.0, 6.323, -1.916], [0.0, 2.71, -1.916], [2.555, 2.71, -1.916], [-1.278, 5.42, -1.916], [1.278, 1.807, -1.916], [1.278, 5.42, -1.916], [-1.278, 1.807, -1.916], [-1.278, 4.517, -0.639], [1.278, 0.903, -0.639], [1.278, 4.517, -0.639], [-1.278, 0.903, -0.639], [-5.11, 3.613, -0.639], [2.555, 3.613, -0.639], [-2.555, 3.613, -0.639], [0.0, 3.613, -0.639], [0.0, 6.323, 0.639], [2.555, 2.71, 0.639], [-2.555, 2.71, 0.639], [0.0, 2.71, 0.639], [1.278, 1.807, 0.639], [-1.278, 1.807, 0.639], [-1.278, 5.42, 0.639], [1.278, 5.42, 0.639], [1.278, 0.903, 1.916], [-1.278, 0.903, 1.916], [-1.278, 4.517, 1.916], [1.278, 4.517, 1.916], [2.555, 3.613, 1.916], [0.0, 3.613, 1.916], [-5.11, 3.613, 1.916], [-2.555, 3.613, 1.916], [2.555, 2.71, 3.194], [0.0, 2.71, 3.194], [0.0, 6.323, 3.194], [-2.555, 2.71, 3.194], [-1.278, 1.807, 3.194], [1.278, 5.42, 3.194], [1.278, 1.807, 3.194], [-1.278, 5.42, 3.194], [-1.272, 0.904, 4.466], [-1.277, 4.518, 4.468], [1.282, 4.514, 4.466], [-2.555, 3.615, 4.458], [1.279, 0.908, 4.47], [2.561, 3.613, 4.46], [0.007, 0.001, 4.458], [0.003, 3.614, 4.461], [0.01, 6.323, 5.744], [-2.548, 2.71, 5.744], [2.562, 2.706, 5.746], [1.287, 5.422, 5.73], [-1.266, 5.422, 5.732], [-1.272, 1.806, 5.73], [0.007, 2.705, 5.746], [1.286, 1.806, 5.737], [0.005, -0.0, 7.0], [-2.552, 3.62, 6.995], [2.557, 3.611, 7.001], [0.006, 3.611, 7.002], [-1.276, 0.896, 7.012], [1.28, 4.513, 7.014], [-1.271, 4.509, 7.01], [1.279, 0.904, 7.028], [-1.27, 5.414, 8.274], [-1.275, 1.798, 8.279], [1.285, 5.444, 8.294], [1.279, 1.836, 8.305], [-2.547, 2.695, 8.307], [0.005, 6.301, 8.31], [-0.002, 2.693, 8.319], [2.563, 2.688, 8.315], [0.017, 3.737, 9.454], [2.531, 3.726, 9.454], [-2.586, 3.736, 9.449], [0.019, 0.114, 9.452], [1.278, 4.482, 9.489], [-3.841, 4.489, 9.496], [-1.285, 4.481, 9.552], [3.828, 4.475, 9.554], [1.259, 3.723, 11.515], [-3.853, 3.724, 11.515], [-1.252, 2.032, 11.561], [-1.252, 5.644, 11.562], [3.854, 3.789, 13.782], [-1.256, 3.788, 13.782], [1.302, 5.483, 13.831], [1.302, 1.87, 13.831], [-1.252, 5.546, 16.093], [-1.252, 1.932, 16.093], [1.3, 3.723, 16.102], [-3.81, 3.723, 16.102], [1.302, 1.935, 18.361], [1.302, 5.548, 18.361], [-1.256, 3.726, 18.354], [3.854, 3.726, 18.354]]}, "structure_relaxed_in_r2scan": {"lattice_angstrom": [[5.11, 3.613, 0.0], [-5.11, 3.613, 0.0], [1.279, 1.886, 34.288]], "species": ["Y", "Y", "Rh", "Rh", "Y", "Y", "Rh", "Rh", "N", "N", "N", "N", "B", "B", "B", "B", "N", "N", "N", "N", "B", "B", "B", "B", "N", "N", "B", "N", "B", "N", "B", "B", "N", "B", "N", "B", "B", "N", "N", "B", "B", "N", "B", "B", "B", "N", "N", "N", "N", "N", "N", "N", "B", "B", "B", "B", "N", "N", "N", "N", "B", "B", "B", "B", "N", "N", "N", "N", "B", "B", "B", "B", "N", "N", "N", "N", "B", "B", "B", "B", "N", "N", "N", "N", "B", "B", "B", "B", "N", "N", "N", "N", "B", "B", "B", "B", "N", "N", "N", "B", "N", "B", "B", "B", "N", "N", "N", "B", "B", "B", "N", "B", "B", "B", "B", "B", "N", "N", "N", "N", "B", "B", "B", "B", "N", "N", "N", "N", "B", "B", "B", "B", "N", "N", "N", "N", "Rh", "Rh", "Y", "Y", "Rh", "Rh", "Y", "Y", "Y", "Y", "Rh", "Rh", "Y", "Y", "Rh", "Rh"], "cartesian_positions_angstrom": [[-2.55, 3.431, -13.846], [2.56, 3.431, -13.846], [0.004, 5.333, -13.792], [0.004, 1.719, -13.792], [0.005, 3.592, -11.595], [0.005, -0.021, -11.595], [2.555, 1.757, -11.466], [-2.554, 1.757, -11.466], [-0.001, 2.67, -9.521], [0.0, 6.283, -9.52], [2.553, 2.661, -9.527], [-2.555, 2.66, -9.527], [-1.296, 5.517, -9.479], [1.293, 1.903, -9.48], [-1.295, 1.901, -9.479], [1.295, 5.515, -9.478], [-1.279, 4.494, -8.315], [1.275, 0.882, -8.315], [3.835, 4.491, -8.316], [1.273, 4.493, -8.314], [-2.558, 3.633, -8.328], [2.554, 3.634, -8.329], [-0.003, 3.606, -8.303], [0.002, -0.008, -8.302], [2.554, 2.706, -7.03], [0.002, 6.319, -7.01], [-1.278, 5.422, -7.021], [-0.004, 2.705, -7.01], [1.276, 1.808, -7.02], [-2.557, 2.706, -7.028], [-1.281, 1.804, -7.021], [1.278, 5.417, -7.018], [1.281, 0.899, -5.748], [0.003, -0.004, -5.744], [-1.276, 4.515, -5.748], [-0.0, 3.61, -5.746], [2.558, 3.607, -5.753], [-1.276, 0.898, -5.748], [1.281, 4.508, -5.748], [-2.552, 3.61, -5.753], [1.279, 1.806, -4.471], [0.002, 2.712, -4.467], [1.282, 5.416, -4.473], [-1.272, 5.42, -4.47], [-1.274, 1.805, -4.472], [0.007, 6.323, -4.466], [-2.552, 2.71, -4.47], [2.558, 2.709, -4.469], [1.278, 4.517, -3.194], [-1.278, 4.517, -3.194], [-1.278, 0.903, -3.194], [1.278, 0.903, -3.194], [-2.555, 3.613, -3.194], [0.0, 0.0, -3.194], [0.0, 3.613, -3.194], [2.555, 3.613, -3.194], [-2.555, 2.71, -1.916], [0.0, 6.323, -1.916], [0.0, 2.71, -1.916], [2.555, 2.71, -1.916], [-1.278, 5.42, -1.916], [1.278, 1.807, -1.916], [1.278, 5.42, -1.916], [-1.278, 1.807, -1.916], [-1.278, 4.517, -0.639], [1.278, 0.903, -0.639], [1.278, 4.517, -0.639], [-1.278, 0.903, -0.639], [-5.11, 3.613, -0.639], [2.555, 3.613, -0.639], [-2.555, 3.613, -0.639], [0.0, 3.613, -0.639], [0.0, 6.323, 0.639], [2.555, 2.71, 0.639], [-2.555, 2.71, 0.639], [0.0, 2.71, 0.639], [1.278, 1.807, 0.639], [-1.278, 1.807, 0.639], [-1.278, 5.42, 0.639], [1.278, 5.42, 0.639], [1.278, 0.903, 1.916], [-1.278, 0.903, 1.916], [-1.278, 4.517, 1.916], [1.278, 4.517, 1.916], [2.555, 3.613, 1.916], [0.0, 3.613, 1.916], [-5.11, 3.613, 1.916], [-2.555, 3.613, 1.916], [2.555, 2.71, 3.194], [0.0, 2.71, 3.194], [0.0, 6.323, 3.194], [-2.555, 2.71, 3.194], [-1.278, 1.807, 3.194], [1.278, 5.42, 3.194], [1.278, 1.807, 3.194], [-1.278, 5.42, 3.194], [-1.272, 0.904, 4.466], [-1.275, 4.526, 4.474], [1.279, 4.519, 4.472], [-2.548, 3.614, 4.469], [1.284, 0.905, 4.472], [2.558, 3.614, 4.47], [0.006, -0.0, 4.47], [-0.0, 3.616, 4.468], [0.004, 6.322, 5.748], [-2.551, 2.71, 5.747], [2.556, 2.711, 5.75], [1.281, 5.421, 5.752], [-1.276, 5.421, 5.754], [-1.274, 1.805, 5.743], [0.001, 2.714, 5.748], [1.278, 1.81, 5.751], [-0.003, 0.006, 7.019], [-2.56, 3.621, 7.017], [2.556, 3.62, 7.021], [0.003, 3.624, 7.017], [-1.279, 0.909, 7.014], [1.281, 4.523, 7.031], [-1.28, 4.516, 7.021], [1.273, 0.909, 7.03], [-1.276, 5.426, 8.305], [-1.274, 1.809, 8.307], [1.283, 5.45, 8.332], [1.275, 1.838, 8.33], [-2.547, 2.7, 8.314], [0.003, 6.311, 8.317], [-0.001, 2.702, 8.313], [2.555, 2.696, 8.317], [0.018, 3.719, 9.482], [2.54, 3.715, 9.484], [-2.572, 3.722, 9.48], [0.019, 0.108, 9.48], [1.28, 4.472, 9.526], [-3.832, 4.48, 9.528], [-1.276, 4.486, 9.521], [3.832, 4.484, 9.524], [1.281, 3.58, 11.469], [-3.83, 3.584, 11.469], [-1.273, 1.812, 11.593], [-1.273, 5.425, 11.593], [3.837, 3.568, 13.792], [-1.274, 3.568, 13.792], [1.283, 5.275, 13.847], [1.283, 1.662, 13.848], [-1.271, 5.35, 16.028], [-1.272, 1.737, 16.028], [1.284, 3.531, 16.081], [-3.827, 3.53, 16.081], [1.284, 1.75, 18.265], [1.284, 5.364, 18.265], [-1.271, 3.543, 18.211], [3.839, 3.543, 18.211]]}}], "notes_on_the_results": {"notes": ["the search could add or remove atoms at the chemical potentials given, as if from a reservoir, and the interface energy includes what that gained; had the two crystals been their only source, with pure elements left over, the same cells would give 3.15 J/m², or less if those elements reacted in turn"]}, "run_times": ["structure search with the learned potential PET-MAD, 3 runs (147 to 213 atoms): 721 to 1,395 s each on 16 vCPUs (AMD EPYC).", "r²SCAN relaxation in our DFT code, 3 runs (147 to 213 atoms): 243 to 782 s each on 16 vCPUs (Intel Xeon).", "r²SCAN single point in our DFT code (213 atoms): 766 s on 16 vCPUs (Intel Xeon).", "r²SCAN single point in our DFT code, 2 runs (147 to 152 atoms): 74 to 112 s each on 16 vCPUs (AMD EPYC, Intel Xeon)."]}